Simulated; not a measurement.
{"formula": "Ge3Te2Se", "space_group": "P3m1", "property": "surface energy and band edges", "of": {"face": "(1 0 -1 1)", "terminations": ["half a plane of Ge, with Te at 0.44 Å, Ge at 1.08 Å and Te at 1.51 Å beneath it as cut", "half a plane of Ge, with Se at 0.72 Å beneath it as cut"]}, "method": {"name": "r²SCAN+rVV10 on a slab", "program": "dft"}, "notes": ["The cut leaves half of one plane on each side, and a face that ends in a whole plane can have very different values.", "The cut breaks 9.8 Ge–Te (2.80 to 3.21 Å) and 5.5 Ge–Se (2.67 to 3.11 Å) bonds per nm², for the two new faces together.", "The slab's two sides differ, so its energy and stress are their means, and any pair of numbers is in the order of the terminations.", "The slab is bare and stoichiometric. A learned potential (PET-OMat) chose its cut.", "The values leave out spin–orbit coupling.", "The remaining notes are on the crystal's structure and ground state.", "Without spin–orbit coupling, a narrow gap in r²SCAN+rVV10 of a compound of Sb, Te, Hg or Tl can be too wide as well as too narrow.", "With spin–orbit coupling a gap in r²SCAN+rVV10 is usually too narrow, so it needn't be nearer the real one than the gap without."], "caution": "Some of these results are doubtful; see the notes after them.", "values": {"mean_surface_energy_J_per_m2": null, "ionisation_energy_eV": null, "electron_affinity_eV": null}, "structure": {"cell": {"a": 4.093, "c": 10.596}, "sites": [["Ge", "1a", 0, 0, 0], ["Ge", "1b", "1/3", "2/3", 0.309], ["Ge", "1c", "2/3", "1/3", 0.6558], ["Te", "1a", 0, 0, 0.4506], ["Te", "1b", "1/3", "2/3", 0.797], ["Se", "1c", "2/3", "1/3", 0.1179]], "relaxed_in": "r²SCAN+rVV10", "starting_structure": "a calculated one from the Open Quantum Materials Database", "slab": {"atoms": 84, "thickness_A": 23.5, "surface_cell": {"a": 8.19, "b": 11.36, "gamma": 79.6}}}, "ground_state": {"method": "r²SCAN+rVV10", "program": "dft", "energy_above_hull_meV_per_atom": 45, "magnetic_order": "none"}, "notes_on_the_results": {"notes": ["As cut, the slab seems to have an electric field inside, from a polar cut or from charge that passes between its sides, and it wasn't relaxed. Another termination of this face needn't have one. Such a field tilts a slab's levels, and makes its energy depend on its thickness. So its figures are unreliable, and none is given as a value.", "The remaining notes are on the crystal's structure and ground state.", "Learned potentials relaxed some other structures of this formula and put them higher, and DFT didn't calculate them, so one may still be lower."], "on_the_method": {"known_error": "None applies, since it gives no value."}}, "run_times": {"this_property": ["The learned potential PET-OMat, first guess at the structure, which DFT may not use (6 atoms): 9 s on 4 vCPUs (AMD EPYC).", "The learned potential PET-OMat, screening and relaxations of candidate slabs, 6 runs (at most 128 atoms): from 28 s (1 face) to 2.9 min (13 faces) on 16 vCPUs, summing to 7.4 min.", "r²SCAN+rVV10 single point, 38 runs: from 12 s (12 atoms, 196 k-points, cell with vacuum) to 7.1 min (84 atoms, 35 k-points, cell with vacuum) on 16 vCPUs, summing to 71 min.", "r²SCAN+rVV10 single point, 8 runs: from 11 s (6 atoms, 196 k-points) to 57 s (12 atoms, 140 k-points) on 4 vCPUs (AMD EPYC), summing to 3.9 min.", "r²SCAN+rVV10 relaxation in a fixed cell, 6 runs (cell with vacuum): from 44 s (24 atoms, 18 k-points, 6 steps) to 2.7 min (72 atoms, 9 k-points, 7 steps) on 16 vCPUs (AMD EPYC), summing to 10 min.", "r²SCAN+rVV10 single point with band energies, 3 runs (cell with vacuum): from 78 s (36 atoms, 21 k-points, bands at 21 k-points) to 3.5 min (72 atoms, 12 k-points, bands at 14 k-points) on 16 vCPUs (AMD EPYC), summing to 8.0 min.", "r²SCAN+rVV10 single point with band energies (6 atoms, 144 k-points, bands at 1 k-point): 10 s on 4 vCPUs (AMD EPYC).", "HSE06 single point with band energies (6 atoms, 144 k-points, bands at 7 k-points): 41 s on 16 vCPUs (AMD EPYC).", "HSE06 single point (24 atoms, 8 k-points, cell with vacuum): 12 min on 16 vCPUs (AMD EPYC).", "HSE06 single point, 2 runs (48 atoms, 4 k-points, cell with vacuum): 2.1 to 2.2 min each on 16 vCPUs (AMD EPYC).", "Together these used 31 vCPU-hours.", "These runs were for 12 cuts of its faces together."]}}